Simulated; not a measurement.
{"formula": "Ba2Mg5Ag4", "space_group": "Fmmm", "property": "Bader charges", "method": {"name": "r²SCAN, with Bader's analysis of the density", "program": "our DFT code", "known_error": "In our tests on over 100 crystals, our DFT code's and VASP's mean charges of an element differed by 0.01 e in the median, and by about 0.3 e at most, in perchlorates, where our DFT code's match a calculation with all the electrons."}, "notes": ["Sites are numbered by element in the order of the structure's list, and are given only where an element's atoms differ by 0.05 e or more.", "A Bader charge is not an oxidation state: in a salt it's usually smaller, and in an alloy it also counts how the atoms share the space.", "Our own script averages the atoms' charges, and gives any maximum of the density on a bond between two like atoms of a non-metal or metalloid to those atoms.", "Electrons between the atoms, as in an electride, count as an atom's unless the density has a maximum there."], "structure": {"cell": {"a": 6.334, "b": 11.288, "c": 16.383}, "sites": [["Ba", "8i", 0, 0, 0.3544], ["Mg", "4a", 0, 0, 0], ["Mg", "8e", 0.25, 0.25, 0], ["Mg", "8f", 0.25, 0.25, 0.25], ["Ag", "16m", 0, 0.1441, 0.1325]], "relaxed_in": "r²SCAN", "starting_structure": "a calculated one from the Alexandria database"}, "values": {"mean_charges_e": {"Ba": 1.18, "Mg": 1.18, "Ag": -2.07}, "charges_of_unlike_sites_e": {"Mg1": 1.24, "Mg2": 1.05, "Mg3": 1.27}, "mean_basin_volumes_Å3": {"Ba": 31.2, "Mg": 12.1, "Ag": 42.5}}, "ground_state": {"method": "r²SCAN", "program": "our DFT code", "energy_above_hull_meV_per_atom": 50, "magnetic_order": "none"}, "run_times": {"this_property": ["Our DFT code, r²SCAN single point with Bader charges (11 atoms, 324 k-points): 40 s on 4 vCPUs (AMD EPYC)."]}}